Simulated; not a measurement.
{"formula": "Zr2AgSn", "space_group": "P4/mmm", "property": "Mössbauer parameters", "of": {"nucleus": "119Sn"}, "method": {"name": "r²SCAN", "program": "dft", "known_error": "In our tests its isomer shifts missed 27 measured ones by 0.12 mm/s on average, and its splittings were typically a quarter off, and too large for tin(II)."}, "notes": ["The parameters are for atoms at rest. Velocities are for the γ ray of 23.87 keV. The splitting has the sign of eQVzz, for the excited level's tabulated quadrupole moment Q of −132 mb (Stone, IAEA, INDC(NDS)-0833, 2021).", "The isomer shift is against CaSnO₃ or SnO₂, from the density at the nucleus by a straight line that is fitted to the measured shifts of 27 sites. How well it ranks similar crystals hasn't been tested.", "Spin–orbit coupling is left out, which can move the gradients at and beside Sn. In our tests it moved some heavy elements' by next to nothing, and Bi's in Bi₂Se₃ by over half."], "structure": {"cell": {"a": 4.432, "c": 4.269}, "sites": [["Zr", "2e", 0, 0.5, 0.5], ["Ag", "1a", 0, 0, 0], ["Sn", "1c", 0.5, 0.5, 0]], "relaxed_in": "r²SCAN", "starting_structure": "a calculated one from the Alexandria database"}, "values": {"sites": {"Sn": {"isomer_shift_mm_per_s": 1.69, "quadrupole_splitting_mm_per_s": 0.87, "Vzz_1e21_V_per_m2": -10.6, "asymmetry": 0, "Vzz_axis": "along c"}}}, "ground_state": {"method": "r²SCAN", "program": "dft", "energy_above_hull_meV_per_atom": 126, "magnetic_order": "none"}, "notes_on_the_results": {"notes": ["By Löwdin's projections, Sn's valence shell holds 1.37 s and 3.25 p electrons, of which the p orbital along the axis of Vzz holds 1.09 electrons, and the two across it 1.08 each on average. These counts move charge from anions to cations, so they compare only between sites with like neighbours, and to about 0.03 electron. In our tests an imbalance of under 0.2 electron followed the gradient poorly. In a few test crystals an s electron was worth about +3.6 mm/s of shift, and a p electron −0.4."]}, "run_times": {"this_property": ["r²SCAN single point with electric field gradients (4 atoms, 11,664 k-points): 14 s on 16 vCPUs (AMD EPYC).", "r²SCAN single point with electric field gradients (4 atoms, 4,704 k-points): 23 s on 4 vCPUs (AMD EPYC).", "r²SCAN single point (4 atoms, 2,420 k-points): 17 s on 4 vCPUs (AMD EPYC).", "Together these used 6.4 vCPU-minutes."]}}